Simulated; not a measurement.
{"formula": "In3Sb", "space_group": "Pmmm", "property": "relaxed structure and formation energy", "method": {"name": "r²SCAN+rVV10", "program": "dft"}, "notes": ["The values with spin–orbit coupling rest on a further run, with no atom moved. All the others leave it out.", "The hull is built from a list of measured and predicted phases of these elements, in the same method. Most of those were relaxed by a learned potential and then loosely by DFT, which in a few left the potential's cell as it was.", "The states at the Fermi level are averaged over about 0.1 eV.", "A label such as In1 counts that element's sites, in the structure's order.", "The formation energy is relative to fcc In and rhombohedral Sb."], "caution": "Some of these results are doubtful; see the notes after them.", "values": {"formation_energy_eV_per_atom": 0.045, "energy_above_hull_meV_per_atom": 145, "cohesive_energy_eV_per_atom": 2.64, "band_gap_eV": 0.0, "states_at_fermi_level_per_eV_per_atom": 0.38, "unenhanced_sommerfeld_coefficient_mJ_per_K2_per_mol_of_atoms": 0.91, "density_g_per_cm3": 7.27, "volume_Å3_per_atom": 26.61, "magnetic_order": "none", "formation_energy_with_spin_orbit_eV_per_atom": 0.046, "band_gap_with_spin_orbit_eV": 0.0, "states_at_fermi_level_with_spin_orbit_per_eV_per_atom": 0.39, "dimensions_of_bonding": 3, "is_polar": false, "nearest_neighbours_Å": {"In–Sb": 3.25, "In–In": 3.31}, "neighbours": {"In1": "10 In (8 at 3.31 and 2 at 3.37 Å)", "In2": "4 Sb at 3.25 Å and 6 In (4 at 3.31 and 2 at 3.37 Å)", "Sb": "8 In at 3.25 Å and 2 Sb at 3.37 Å"}, "lowest_mixture_of_other_formulas": [{"formula": "InSb", "space_group": "F-43m", "share_of_atoms": 0.5, "formation_energy_eV_per_atom": -0.201, "structure_is_from": "the Materials Project"}, {"formula": "In", "share_of_atoms": 0.5}], "energy_above_that_mixture_meV_per_atom": 145}, "structure": {"cell": {"a": 3.371, "b": 4.001, "c": 7.891}, "sites": [["In", "1a", 0, 0, 0], ["In", "2t", 0.5, 0.5, 0.2561], ["Sb", "1c", 0, 0, 0.5]], "relaxed_in": "r²SCAN+rVV10", "before_relaxation": {"source": "a calculated one from the Alexandria database", "space_group": "Pmmm", "cell": {"a": 3.393, "b": 4.775, "c": 6.81}, "sites": [["In", "1a", 0, 0, 0], ["In", "2t", 0.5, 0.5, 0.2509], ["Sb", "1c", 0, 0, 0.5]]}}, "notes_on_the_results": {"notes": ["DFT reaches this structure both by itself and after a learned potential has taken the relaxation's first steps. No distortion of lower symmetry was looked for, except any that an order of spins or orbitals brings, so the crystal may be unstable against one.", "The crystal's relaxation moved far from the starting structure.", "Another structure of this formula, one from the Materials Project in space group Pm-3m, lies 7 meV per atom above the crystal.", "No lower state came from starting with parallel or opposed spins."], "on_the_method": {"known_error": "On compounds with a large volume per atom in our tests, it missed measured formation enthalpies by 0.06 eV per atom and volumes by 1.7% on average. Its competing phases and elements may have used any of our builds. Put on one zero, their energies agreed within 0.13 meV per atom in nine of ten, but about one magnetic run in fifty ended in another state."}}, "run_times": {"relaxation_and_ground_state": ["The learned potential PET-MAD, first guess at the structure, which DFT may not use (4 atoms): 10 s on 4 vCPUs (AMD EPYC).", "r²SCAN+rVV10 single point, 24 runs: from 5 s (4 atoms, 336 k-points, light settings) to 13 s (8 atoms, 189 k-points, spin-polarised, light settings) on 4 vCPUs (AMD EPYC), summing to 3.4 min.", "r²SCAN+rVV10 relaxation, 4 runs (4 atoms): from 9 s (120 k-points, 6 steps) to 53 s (336 k-points, 23 steps) on 4 vCPUs (AMD EPYC), summing to 96 s.", "r²SCAN+rVV10 relaxation, 2 runs (4 atoms, 13 steps): 29 s (1,960 k-points) and 33 s (1,872 k-points) on 16 vCPUs (AMD EPYC).", "r²SCAN+rVV10 single point with band energies (4 atoms, 432 k-points, bands at 338 k-points): 6 s on 16 vCPUs (AMD EPYC).", "r²SCAN+rVV10 single point with density of states (4 atoms, 1,666 k-points): 10 s on 16 vCPUs (AMD EPYC).", "r²SCAN+rVV10+SOC single point with density of states (4 atoms, 1,666 k-points): 22 s on 16 vCPUs (AMD EPYC).", "Together these used 47 vCPU-minutes."]}}